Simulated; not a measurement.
{"material": "amorphous SiO₂/largely crystalline HfO₂ with an oxide layer of Sc", "family": "dipole layers between amorphous silica and largely crystalline hafnia", "design": {"dopant": "Sc", "codopant": null, "share": 50}, "added_cations_1e14_per_cm2": {"Sc": 7.26}, "method": "Learned potentials made this structure. NEP89 quenched the two films, and PET-MAD relaxed them, and then, with every mass set to 25 u, melted the middle of the stack at 5000 K, held it at 3200 K for 4.5 ps, cooled it to 1400 K in 9 ps and then to 100 K, and relaxed it. r²SCAN at 500 eV (PAW, Γ point, dipole correction) then relaxed it for up to 12 steps, towards 0.12 eV/Å. Atoms tagged 0 stayed where the potentials put them, and those tagged 2 moved as one body. The undoped stacks' and crystalline oxides' values were calculated beforehand in the DFT code, with the same PAW files. A threshold shift is the vacuum step of a blank, which is the same stack with a layer of HfO₂, less this stack's.", "check_against_measurements": "This method missed its check: for six elements, differences between mean shifts were 0.32 V off, where 0.25 was allowed and predicting no change gives 0.44. That supports a large change's direction, and not its size. The other quantities are unchecked. Measured with Sc alone, in other stacks: −0.05 V for a whole film of its oxide, with fixed charge taken out (Adachi et al., ECS Transactions 11(4), 157, 2007).", "limits": "There is no silicon channel, gate metal or fixed charge, and the layer was put at the interface by hand. The potentials have no explicit long-range electrostatics. PET-MAD's energies favour large dipoles more than r²SCAN's do, so it probably exaggerates differences between layers. The slab's free faces can set its gap. The melt's height is fixed by an assumed volume for each oxide, which the added thickness mostly repeats.", "note": "This is one small glass. Its step scatters from glass to glass by 0.6 to 1.2 V, depending on the layer, so only the mean of many is a prediction. A state's shares are as the DFT code divides it among the atoms, and another division would give other shares.", "zero_of_the_shifts": "The blank only adds HfO₂ to HfO₂, which should shift nothing, yet its vacuum step lies 0.26 ± 0.05 V from that of the stack with no layer, for an unknown cause. So the zero of these shifts is unsure by about that much, and those from the blank were mostly more negative than the measured ones. This layer's mean shift is negative from the blank and positive from the stack with no layer, so the calculation doesn't show which way it moves a threshold.", "threshold_shift_of_all_cells_V": {"mean": -0.062, "standard_error": 0.065, "cells": 127, "mean_from_the_stack_with_no_layer": 0.209}, "r2SCAN": {"vacuum_step_hafnia_less_silica_eV": -1.222, "slab_gap_eV": 4.158, "highest_filled_state_shares": {"Si": 0.0, "O": 0.95, "Hf": 0.04, "Sc": 0.01}, "lowest_empty_state_shares": {"Si": 0.0, "O": 0.35, "Hf": 0.4, "Sc": 0.24}, "threshold_shift_V": -0.304, "largest_force_left_eV_per_angstrom": 0.103, "dopants": {"Sc": {"effective_coordination_number": 4.78, "oxygen_bond_angstrom": 2.077, "share_of_its_oxygens_on_Si": 0.44, "share_of_its_oxygens_on_Hf": 0.52}}, "Si_O_Si_bridges": 42, "oxygens_on_one_Si": 12, "O_O_bonds": 0}, "structure_from_the_learned_potentials": {"cell_angstrom": [10.5, 10.5, 29.0], "elements": "Si Si O O Si O Si O Si Si O O O O O O Si O O Si O O Si O O O O O Si O O O O Si O O Si Si O O Si O Si Si O O Si Si O O O O O O Si O O O O O O O Si O O Si O Si Si O O Si O O O Hf Hf O Hf Hf O Hf Hf O O O O O O Hf O O O O O O O O O Hf Hf O O O Hf Hf O O O Hf O O O O Hf O Hf O O Hf Hf O Hf Hf Hf Hf O O O O O Hf O Hf O O O O O Hf O O O Hf O O O O Sc Sc O Sc O O O Sc Sc O O O O Sc Sc Sc", "tags": "10101111000111100010000110110000000110011110001110101001110001100001000111221222111212212211122122212112111212222121112212112121112222112121112211111111111111111111", "positions_angstrom": [[0.25, 5.144, 11.059], [3.743, 7.962, 6.458], [2.528, 8.323, 15.418], [6.683, 7.696, 8.353], [10.14, 5.815, 13.783], [1.344, 7.947, 9.735], [5.203, 1.052, 12.704], [2.677, 5.569, 9.336], [7.82, 4.75, 7.511], [2.595, 2.684, 7.787], [5.491, 1.182, 6.624], [2.959, 5.31, 16.368], [5.132, 7.975, 12.671], [2.412, 3.249, 12.586], [6.144, 9.501, 10.431], [7.615, 5.301, 9.029], [2.109, 6.927, 8.767], [10.08, 1.79, 8.624], [6.274, 6.857, 10.77], [6.416, 6.373, 9.237], [4.412, 10.348, 8.586], [3.906, 3.559, 8.106], [4.159, 0.345, 7.05], [9.406, 9.88, 13.292], [9.262, 9.914, 15.896], [9.396, 4.462, 7.347], [3.826, 5.449, 13.172], [4.672, 0.975, 11.156], [6.806, 7.455, 6.741], [1.114, 6.364, 7.635], [6.284, 1.548, 9.121], [2.072, 2.208, 9.223], [2.573, 7.153, 5.606], [4.028, 4.717, 9.227], [5.128, 5.672, 8.574], [0.233, 3.859, 10.119], [10.219, 7.852, 9.78], [6.64, 1.864, 7.555], [7.368, 5.939, 6.485], [1.742, 5.545, 11.597], [4.028, 1.494, 15.449], [9.959, 6.326, 10.309], [9.264, 8.554, 12.446], [9.496, 8.738, 6.813], [3.752, 9.564, 6.158], [1.523, 3.654, 7.114], [6.565, 2.866, 14.436], [0.551, 2.265, 9.836], [4.153, 4.313, 10.808], [0.493, 5.216, 5.418], [7.67, 8.124, 12.445], [6.892, 3.44, 7.278], [0.29, 5.492, 17.162], [9.544, 8.254, 8.374], [1.056, 6.641, 6.043], [10.126, 7.293, 13.077], [9.677, 8.838, 10.911], [0.339, 1.56, 11.252], [3.296, 7.754, 8.022], [2.926, 1.389, 6.897], [8.011, 1.134, 7.158], [2.877, 2.49, 15.93], [3.04, 4.594, 12.007], [10.473, 7.84, 5.861], [5.292, 7.533, 6.125], [9.605, 1.288, 7.13], [10.063, 10.273, 6.748], [5.383, 0.337, 9.824], [0.107, 3.94, 6.41], [7.954, 8.522, 6.271], [10.096, 2.412, 6.021], [6.258, 8.356, 11.589], [7.062, 4.747, 17.082], [5.615, 9.331, 20.079], [1.858, 4.149, 21.765], [8.578, 0.648, 23.147], [6.913, 4.227, 19.071], [4.576, 7.654, 21.572], [3.331, 0.65, 23.157], [5.992, 2.4, 22.046], [5.371, 2.542, 15.578], [4.859, 7.535, 19.396], [1.661, 0.545, 19.013], [9.828, 4.152, 21.561], [0.566, 2.187, 19.935], [9.827, 0.651, 21.565], [4.627, 2.404, 23.523], [3.305, 9.932, 19.038], [4.577, 0.654, 21.569], [0.744, 5.9, 22.047], [6.632, 9.366, 15.7], [8.961, 5.74, 14.862], [8.396, 2.838, 19.52], [9.826, 7.652, 21.562], [1.857, 7.652, 21.767], [4.023, 1.035, 13.857], [9.875, 2.403, 23.521], [7.435, 9.401, 23.571], [7.434, 5.896, 23.576], [4.711, 8.645, 16.273], [5.992, 9.4, 22.049], [1.059, 5.456, 14.482], [9.264, 0.556, 18.043], [2.184, 2.401, 23.582], [9.962, 7.89, 19.394], [8.482, 0.836, 19.74], [4.931, 4.14, 18.146], [2.185, 9.401, 23.581], [0.604, 9.506, 19.961], [3.329, 7.651, 23.158], [7.106, 0.65, 21.755], [4.577, 4.158, 21.571], [1.857, 0.651, 21.768], [1.919, 4.139, 18.557], [0.744, 2.4, 22.05], [7.847, 1.924, 14.861], [8.837, 5.783, 16.885], [3.213, 1.921, 19.352], [9.876, 9.397, 23.521], [8.581, 7.647, 23.148], [10.337, 3.988, 19.162], [7.434, 2.398, 23.57], [4.88, 0.613, 19.423], [2.065, 6.253, 18.128], [0.743, 9.4, 22.05], [7.771, 9.451, 17.45], [7.107, 4.15, 21.756], [8.411, 9.175, 19.546], [6.75, 0.523, 18.515], [0.922, 7.995, 17.902], [7.104, 7.648, 21.763], [3.329, 4.15, 23.158], [9.876, 5.898, 23.518], [8.58, 4.148, 23.146], [0.569, 6.049, 19.835], [4.962, 6.749, 15.248], [4.626, 5.901, 23.533], [8.841, 7.657, 17.504], [2.184, 5.901, 23.578], [3.67, 3.886, 19.613], [6.297, 10.413, 12.98], [10.179, 3.102, 17.332], [4.628, 9.403, 23.527], [5.99, 5.898, 22.054], [6.001, 2.469, 12.962], [5.722, 2.568, 19.98], [6.065, 5.922, 19.908], [6.431, 4.499, 14.464], [9.809, 1.457, 16.261], [5.664, 6.234, 13.444], [3.375, 5.981, 19.676], [0.824, 9.134, 16.281], [4.251, 0.146, 16.339], [0.344, 2.451, 14.824], [8.708, 5.298, 18.936], [5.14, 4.676, 16.238], [7.774, 10.345, 14.32], [1.163, 0.388, 17.076], [3.681, 7.549, 17.727], [10.018, 4.689, 12.513], [6.033, 8.226, 17.806], [1.361, 3.788, 16.174], [2.803, 6.474, 14.753], [0.618, 2.621, 12.899]]}, "structure_after_r2SCAN": {"cell_angstrom": [10.5, 10.5, 29.0], "elements": "Si Si O O Si O Si O Si Si O O O O O O Si O O Si O O Si O O O O O Si O O O O Si O O Si Si O O Si O Si Si O O Si Si O O O O O O Si O O O O O O O Si O O Si O Si Si O O Si O O O Hf Hf O Hf Hf O Hf Hf O O O O O O Hf O O O O O O O O O Hf Hf O O O Hf Hf O O O Hf O O O O Hf O Hf O O Hf Hf O Hf Hf Hf Hf O O O O O Hf O Hf O O O O O Hf O O O Hf O O O O Sc Sc O Sc O O O Sc Sc O O O O Sc Sc Sc", "tags": "10101111000111100010000110110000000110011110001110101001110001100001000111221222111212212211122122212112111212222121112212112121112222112121112211111111111111111111", "positions_angstrom": [[0.176, 5.153, 11.018], [3.743, 7.962, 6.458], [2.256, 8.52, 15.184], [6.683, 7.696, 8.353], [9.929, 5.889, 13.679], [1.347, 7.947, 9.739], [5.02, 1.137, 12.632], [2.672, 5.563, 9.318], [7.82, 4.75, 7.511], [2.595, 2.684, 7.787], [5.491, 1.182, 6.624], [2.616, 5.549, 16.235], [5.069, 8.034, 12.564], [2.32, 3.255, 12.506], [6.141, 9.551, 10.393], [7.615, 5.301, 9.029], [2.109, 6.927, 8.767], [10.08, 1.79, 8.624], [6.345, 6.894, 10.765], [6.416, 6.373, 9.237], [4.412, 10.348, 8.586], [3.906, 3.559, 8.106], [4.159, 0.345, 7.05], [9.451, 9.99, 13.269], [8.946, 10.054, 15.783], [9.396, 4.462, 7.347], [3.661, 5.49, 13.158], [4.526, 0.998, 11.078], [6.806, 7.455, 6.741], [1.114, 6.364, 7.635], [6.284, 1.548, 9.121], [2.072, 2.208, 9.223], [2.573, 7.153, 5.606], [4.028, 4.717, 9.227], [5.128, 5.672, 8.574], [0.201, 3.827, 10.139], [10.223, 7.872, 9.772], [6.64, 1.864, 7.555], [7.368, 5.939, 6.485], [1.659, 5.564, 11.559], [3.906, 1.675, 15.376], [9.924, 6.343, 10.25], [9.259, 8.682, 12.404], [9.496, 8.738, 6.813], [3.752, 9.564, 6.158], [1.523, 3.654, 7.114], [6.431, 2.963, 14.287], [0.553, 2.244, 9.832], [4.124, 4.346, 10.817], [0.493, 5.216, 5.418], [7.637, 8.356, 12.45], [6.892, 3.44, 7.278], [-0.095, 5.7, 16.985], [9.544, 8.254, 8.374], [1.056, 6.641, 6.043], [10.061, 7.377, 13.01], [9.669, 8.891, 10.864], [0.318, 1.508, 11.223], [3.296, 7.754, 8.022], [2.926, 1.389, 6.897], [8.011, 1.134, 7.158], [2.948, 2.931, 15.759], [2.956, 4.61, 11.972], [10.473, 7.84, 5.861], [5.292, 7.533, 6.125], [9.605, 1.288, 7.13], [10.063, 10.273, 6.748], [5.351, 0.366, 9.816], [0.107, 3.94, 6.41], [7.954, 8.522, 6.271], [10.096, 2.412, 6.021], [6.24, 8.408, 11.542], [6.667, 4.889, 16.891], [5.219, 9.554, 19.846], [1.434, 4.36, 21.538], [8.153, 0.859, 22.92], [6.514, 4.428, 18.867], [4.152, 7.865, 21.345], [2.906, 0.861, 22.93], [5.567, 2.611, 21.82], [5.349, 2.546, 15.491], [4.456, 7.756, 19.189], [1.247, 0.736, 18.836], [9.404, 4.363, 21.334], [0.173, 2.411, 19.723], [9.403, 0.862, 21.338], [4.202, 2.614, 23.296], [2.861, 10.111, 18.931], [4.152, 0.865, 21.342], [0.32, 6.111, 21.82], [6.304, 9.56, 15.505], [8.669, 5.872, 14.658], [8.003, 3.047, 19.306], [9.401, 7.862, 21.335], [1.433, 7.863, 21.54], [3.866, 1.101, 13.821], [9.451, 2.614, 23.294], [7.011, 9.612, 23.344], [7.01, 6.107, 23.349], [4.383, 8.815, 16.092], [5.567, 9.611, 21.822], [0.816, 5.507, 14.409], [8.938, 0.793, 17.873], [1.76, 2.612, 23.355], [9.552, 8.072, 19.162], [8.068, 1.057, 19.525], [4.524, 4.327, 17.964], [1.761, 9.612, 23.354], [0.189, 9.684, 19.743], [2.905, 7.861, 22.932], [6.682, 0.861, 21.528], [4.152, 4.369, 21.344], [1.432, 0.861, 21.542], [1.528, 4.334, 18.313], [0.32, 2.611, 21.824], [7.752, 2.044, 14.627], [8.443, 5.929, 16.69], [2.804, 2.12, 19.103], [9.452, 9.608, 23.294], [8.156, 7.858, 22.921], [9.941, 4.2, 18.956], [7.009, 2.609, 23.343], [4.463, 0.807, 19.133], [1.675, 6.492, 17.927], [0.319, 9.61, 21.823], [7.406, 9.634, 17.271], [6.683, 4.361, 21.53], [8.03, 9.375, 19.322], [6.384, 0.722, 18.289], [0.509, 8.214, 17.643], [6.679, 7.859, 21.536], [2.905, 4.361, 22.931], [9.451, 6.109, 23.291], [8.155, 4.359, 22.919], [0.18, 6.257, 19.622], [4.641, 6.898, 15.141], [4.202, 6.112, 23.306], [8.406, 7.797, 17.301], [1.759, 6.112, 23.351], [3.25, 4.08, 19.413], [6.144, 10.534, 12.879], [9.791, 3.334, 17.108], [4.204, 9.614, 23.3], [5.565, 6.109, 21.827], [5.782, 2.569, 12.845], [5.314, 2.754, 19.752], [5.662, 6.133, 19.688], [6.221, 4.579, 14.311], [9.491, 1.658, 16.084], [5.484, 6.312, 13.446], [2.976, 6.176, 19.456], [0.528, 9.361, 16.035], [3.959, 0.389, 16.378], [0.255, 2.559, 14.749], [8.314, 5.497, 18.741], [4.644, 4.619, 16.047], [7.635, 10.373, 14.149], [0.857, 0.607, 16.863], [3.274, 7.821, 17.542], [9.86, 4.754, 12.426], [5.661, 8.414, 17.615], [1.09, 3.993, 16.073], [2.532, 6.652, 14.57], [0.52, 2.642, 12.823]]}, "run_times": ["melt and quench of 2 cells with the learned potential PET-MAD, 64 runs (164 atoms): 3,988 to 5,623 s each on 4 vCPUs (AMD EPYC).", "r²SCAN relaxation, 127 runs (164 atoms): 100 to 1,087 s each on 16 vCPUs (AMD EPYC, Intel Xeon).", "HSE06 single point, 4 runs (164 atoms): 388 to 533 s each on 16 vCPUs (AMD EPYC)."]}